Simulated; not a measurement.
{"formula": "Y2NiP2", "space_group": "P6_3/mmc", "property": "optical response and colour of a metal", "method": {"name": "r²SCAN", "program": "dft", "known_error": "In our tests on 21 metals, its reflectance near 633 nm missed the measured one by 4 percentage points in the median, but by 19 to 28 in copper, TiN and AuAl₂, and in an earlier test by 38 in VN."}, "notes": ["The spectrum is that of independent particles, without local fields or spin–orbit coupling. The free electrons' damping isn't calculated, but taken as 0.1 eV. The transitions between bands are smeared by 0.1 eV, and their lifetimes, which would smooth peaks and dips, are left out.", "A reflectance is a flat surface's at normal incidence, and the colour is that of its mirror reflection in daylight. They and ε are means over polarisations. The film is free-standing and has that mean ε, and the sunlight is AM1.5G. The sphere is far smaller than the wavelength, and a value for a range is a mean over photon energy.", "The lowest plasmon is taken as the first energy at which ε₁ rises through zero with an ε₂ under 2, or under 5 if that zero is sharp. The strongest peak of energy loss can lie far higher. Over 8 eV ε₁ often grazes zero, so the plasmon can be many eV wide, and another zero could have counted. Its energy hasn't been tested against measurement."], "values": {"unscreened_plasma_energy_of_free_electrons_eV": 2.7, "least_unscreened_plasma_energy_over_polarisations_eV": 1.77, "polarisation_of_plasmon_and_onset": "across c", "lowest_plasmon_eV": 16.74, "interband_onset_eV": null, "reflectance_percent": {"450 nm": 34, "550 nm": 43, "633 nm": 39, "650 nm": 40}, "permittivity_at_633_nm": {"ε1": 5.0, "ε2": 10}, "interband_ε2": {"0.5 eV": 8.2, "0.75 eV": 5.4, "1 eV": 12, "1.25 eV": 19, "1.5 eV": 13, "2 eV": 9.7, "3 eV": 9.2, "5 eV": 8.1}, "colour_CIELAB": {"L*": 70, "a*": -3, "b*": 7, "C*": 8}, "sunlight_absorbed_by_an_opaque_piece_percent": 58, "daylight_through_a_10_nm_film_percent": 38, "width_of_hyperbolic_range_eV": 0.21, "absorption_of_a_small_sphere_in_water_um2_per_um3": {"400 to 700 nm": 15, "700 to 1350 nm": 6.4}, "mean_interband_ε2_from_800_to_2500_nm": 12}, "structure": {"cell": {"a": 3.939, "c": 14.217}, "sites": [["Y", "4f", "1/3", "2/3", 0.6157], ["Ni", "2b", 0, 0, 0.25], ["P", "2a", 0, 0, 0], ["P", "2c", "1/3", "2/3", 0.25]], "relaxed_in": "r²SCAN", "starting_structure": "a calculated one from the Alexandria database"}, "ground_state": {"method": "r²SCAN", "program": "dft", "energy_above_hull_meV_per_atom": 17, "magnetic_order": "none"}, "notes_on_the_results": {"notes": ["The free electrons' plasma energy is 2.70 eV (3.1 across c and 1.8 along c). The plasmon is given for light polarised across c, where the crystal conducts best. That polarisation's ε₁ first rises through zero at 0.72 eV, but with an ε₂ of 8.2 that is too damped to count as a plasmon. The lowest zero that is sharp, or has little loss, is the plasmon at 16.74 eV.", "Up to 8 eV, the mean ε₂ of the transitions between bands has a local peak of 20 at 1.2 eV. For light polarised across c, the ε₂ of the transitions between bands is already over 1 at 0.3 eV, the lowest energy that is looked at, so no onset is given. A clear window, in which it stays under 1 just above the plasmon, is looked for only where the plasmon lies under 5 eV.", "At 633 nm, by axis, ε is 8.8 + 7.2i across c and −2.7 + 16i along c. Depending on the polarisation, it reflects 32% across c and 53% along c, a contrast of 21 points.", "Between 0.5 and 5 eV, a small sphere of it in water absorbs with its most prominent peak at 1.40 eV, where its cross-section for each volume is 9.6 μm² per μm³ and ε is 1.6 + 9.2i for the polarisation that absorbs most. By 5 eV that cross-section has risen further, to 36. The sphere's plasmon needs ε₁ near −3.5 and a small ε₂.", "From 0.43 eV to 0.64 eV the crystal is hyperbolic: ε₁ is negative for one polarisation and positive for another, and in both larger in size than ε₂. The loss matters least at 0.56 eV, where ε is −21 + 11i across c and 14 + 2.2i along c. Its lower end is set by the positive ε₁, and just beyond it ε is 4.8 + 4.9i along c. Its upper end is set by the negative ε₁, and just beyond it ε is −6.9 + 7.3i across c."]}, "run_times": {"this_property": ["r²SCAN single point with independent-particle optics (10 atoms, 363 k-points, 86 empty bands, k·p interpolation between the k-points): 9.5 min on 4 vCPUs (AMD EPYC)."]}}